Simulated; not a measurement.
{"fragment": "SiHBr", "formula": "SiHBr", "face": "C49-TiSi₂(021)", "about": "Part of a network of reactions for the thermal atomic layer deposition of TiSi2 on itself. The slab was cut from the crystal at rev-vdW-DF2's lattice (a = 3.537, b = 13.585, c = 3.572 Å), and is 8.6 Å thick, with its lowest 56% of atoms held and Si outermost. In rev-vdW-DF2 it had the lowest surface energy, by only 0.1%, of 34 endings of 9 low-index faces that aren't polar, each in its smallest cell, at chemical potentials midway between those of the film's equilibria with its two neighbouring solids. In rev-vdW-DF2's tests of this slab with Cl, CO and an adatom, a finer k-mesh than the energies' moved an energy of adsorption by up to 0.010 eV (0.7%), a wider cell (where the site was the same) by 0.01 eV (0.8%), and more held layers by 0.04 eV (3.3%), where the percentages are of those energies' mean size. By rev-vdW-DF2's static energies this ending would take up more Si even at the film's Si-poor limit, so a lone fragment here binds to a face that would probably be partly covered. The solid TiSi2 of a cycle's reactions is the usual form, against which this one's static energy is -0.015 eV an atom in rev-vdW-DF2. The film is taken to be this form of the crystal, though it may grow in another, or be amorphous.", "method": "Plane-wave PAW DFT. rev-vdW-DF2 made the structures and vibrations, from starts that learned potentials proposed, and r²SCAN+rVV10, optB88-vdW and RPBE are single points on those structures. optB88-vdW is close kin to rev-vdW-DF2, so their agreement shows little, and RPBE has no dispersion, so it binds large fragments too weakly. A star marks what is adsorbed. Each fragment is alone in its cell on a clean face, where a film that grows is crowded and rough. Energies are electronic, with no zero-point energy unless they say so. The slab is Ti30Si60, with its lowest 50 atoms held, in a cell of 1.36 nm² by 25 Å, with a dipole correction. Its k-mesh is 2×2 shifted for structures and 3×3 for energies, which are extrapolated from a Gaussian smearing of 0.2 eV. Each energy had a search for lower electronic states. rev-vdW-DF2's also tested for a magnet, and the other methods have spin only where it found one. Free molecules and solids were relaxed in rev-vdW-DF2 too, in cells and meshes of their own, and each method has one cutoff for them and the slab. Atoms count as bonded within 1.22 times the sum of their covalent radii plus 0.1 Å, and hollows of different stacking aren't told apart. Wavenumbers are with the slab held still, so by the reduced mass the stretch of a bond to one of its atoms is too low, by up to about half where that atom is much the lighter.", "search": "The learned potential PET-MAD relaxed 40 starts, which were made by docking it at random sites. It then tried 16 changes to the lowest. Another learned potential relaxed 96 more starts. DFT relaxed 5 of the proposed structures.", "known_errors": ["Against 9 binding energies of H, O and small molecules on Ru, Rh and Ir, derived from measurements, the mean absolute error was 0.33 eV (29% of the mean size) in rev-vdW-DF2, 0.49 (43%) in r²SCAN+rVV10, 0.33 (29%) in optB88-vdW and 0.29 (25%) in RPBE. In rev-vdW-DF2, all of them were too strong. RPBE's error is mostly that of NH₃ and two alkanes, which it binds too weakly or not at all. In rev-vdW-DF2, 7 differences between them of over 0.2 eV (0.61 on average) were 25% off, and 100% had the right sign. So rev-vdW-DF2 missed our pass mark (0.2 eV and 25%, with differences under 50% off and 85% right in sign). Trends between faces are barely tested. No measured case had a halogen, a precursor or a large ligand, or was on Mo or a compound.", "A random 75 early fragments were searched again, about three times as hard and from another seed. In rev-vdW-DF2 that found a state over 0.1 eV lower (3% of a mean formation energy) in 6 of them, by at most 0.8 eV. The larger ones among them had had about 50 to 65 starts on PET-MAD, where later ones have 112."], "first_starts_that_became_something_else_on_PET-MAD": {"SiH* + Br*": 6, "Br* + H* + Si*": 5}, "formation_energy_eV": {"reaction": "SiH4(g) + HBr(g) → SiHBr* + 2 H2(g)", "rev-vdW-DF2": -1.53, "r²SCAN+rVV10": -1.65, "optB88-vdW": -1.49, "RPBE": -0.98, "range": "0.67 eV, 47% of their mean size (0.16 eV without RPBE)", "signs": "agree"}, "in_rev-vdW-DF2": {"bonded": "Si to 2 Si", "bonds_to_the_slab_Å": {"Si1–Si(s)": [2.39, 2.39]}, "own_bonds_Å": {"Si1–H2": 1.5, "Si1–Br3": 2.28}, "bader_charge_e": -0.06, "bader_charges_e": {"Si1": 1.21, "H2": -0.62, "Br3": -0.65}, "work_function_eV": {"clean": 4.95, "with_it": 4.98}, "largest_move_of_a_slab_atom_Å": 0.11, "wavenumbers_cm-1": "34 38 81 239 250 379 552 689 2108", "poses_and_their_eV_above_it_on_the_structures_mesh": [["Si to 2 Si", 0.0], ["Si to 2 Si and 1 Ti", 0.07], ["Si to 2 Si and 1 Ti", 0.08], ["Si to 2 Si and 2 Ti; H to 1 Ti", 0.11]], "structure_Å": "Si1 0.00 0.00 1.30; H2 0.78 0.90 2.21; Br3 -1.14 -1.31 2.78; Si(s) -1.42 1.00 -0.34; Si(s) 1.19 -1.27 -0.34"}, "doubts": ["Some of these results are doubtful; see the notes after them."], "notes_on_the_results": {"doubts": ["In DFT 1 of its 5 starts didn't stay whole, and the lowest of those became SiH* + Br*, so this minimum may be a high and short-lived one, whose energy is no guide to how strongly the face binds it."]}, "run_times": ["a search for a fragment's poses with the learned potential PET-MAD (93 atoms): 121 s on 16 vCPUs (AMD EPYC).", "relaxations with a learned potential, and not DFT (93 atoms): 11 s on one shared H100.", "rev-vdW-DF2 relaxation of a slab, 6 runs (90 to 93 atoms): 52 to 149 s each on 16 vCPUs (AMD EPYC, Intel Xeon).", "rev-vdW-DF2 single point on a slab, with a search for lower electronic states, 4 runs (90 to 93 atoms): 31 to 1,008 s each on 16 vCPUs (AMD EPYC, Intel Xeon).", "r²SCAN+rVV10 single point on a slab, with a search for lower electronic states, 2 runs (90 to 93 atoms): 114 to 119 s each on 16 vCPUs (AMD EPYC).", "optB88-vdW single point on a slab, with a search for lower electronic states, 2 runs (90 to 93 atoms): 33 to 122 s each on 16 vCPUs (AMD EPYC, Intel Xeon).", "RPBE single point on a slab, with a search for lower electronic states, 2 runs (90 to 93 atoms): 44 to 59 s each on 16 vCPUs (AMD EPYC, Intel Xeon).", "rev-vdW-DF2 force constants of an adsorbate by finite differences in the DFT code (93 atoms): 181 s on 16 vCPUs (AMD EPYC)."]}